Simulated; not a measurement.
{"title": "Dissociative adsorption, on bare Au(111): MoO₂Cl₂ dissociates at its bond to Cl", "sort": "dissociative adsorption", "process": "Steps of this sort occur in chemical vapour and atomic layer deposition. These molecules and this surface are one of many combinations that were calculated for comparison, and need not be a working process.", "equation": "MoO₂Cl₂ → MoO₂Cl* + Cl*", "notation": "A star marks what is bound to the surface.", "surface": "bare Au(111)", "molecules": ["MoO₂Cl₂, dichlorodioxomolybdenum"], "series": [{"series": "on several surfaces: MoO₂Cl₂ dissociates at its bond to Cl", "what_changes": "the surface", "here": "bare Au(111)"}, {"series": "on bare Au(111): a precursor of Mo dissociates at its bond to Cl", "what_changes": "the rest of the precursor", "here": "MoO₂Cl₂"}], "method": {"slab": "The slab was cut from the bulk crystal, with 4 atomic layers. The lowest 2 are held at the bulk's places. The cell has r²SCAN+rVV10's own lattice constants. The slab lacks the real face's herringbone reconstruction. For this record DFT relaxed all but the 32 held atoms of the slab's 64 (Au₆₄), in a periodic cell of 11.60 by 11.60 Å at 120° (1.16 nm²) that is 25 Å high.", "dft": "Plane-wave PAW DFT in our DFT code, with a cutoff of 540 eV (around which the plane waves fade out), a 4×4 mesh of k-points shifted from Γ by 0.5 and 0.5 of a step, Gaussian smearing of 0.2 eV and a dipole correction. Each gas is one molecule in a box, at the same cutoff. Structures were converged on r²SCAN+rVV10's own forces, to 0.03 eV/Å unless a doubt says otherwise, by our optimiser, in which a learned potential only chooses the next point. Each energy is then a single point with a search for lower electronic states, magnetic ones included. The values in rev-vdW-DF2 and RPBE are such single points on r²SCAN+rVV10's structures, and not those methods' own minima or saddles. RPBE has no dispersion term, so can put a state that dispersion binds, as it does a large adsorbed molecule, far too high.", "search": "Paths were searched with the potential PET-MAD (PET-MAD-S 1.6, learned from r²SCAN without spin), with D3(BJ) added. From 6 choices of reacting atoms it relaxed 224 poses with the bonds half made, tried to climb from 32 of them to saddles, and drove the bonds from 20 other starts, and found 33 paths, repeats included. The choices were of these sorts: over one Au atom; with the molecule's Mo brought to an Au atom bonded to nine Au, and its Cl to an Au atom bonded to nine Au; with only the ligand brought to an Au atom bonded to nine Au. A second learned potential made 179 further searches for saddles and relaxed 200 poses of the adsorbed gas. 9 of the lowest paths were then tried in DFT. The record gives one that runs downhill from the gas if there is one, and otherwise the lowest, preferring those without side reactions. Each saddle has a negative curvature in DFT, and was followed down on both sides. A lower path, or another reaction altogether, may exist. Any barrier between the gas and the path's start wasn't searched for in DFT.", "zero_point_terms": "They are harmonic, from the vibrations of 6 atoms at and around the reacting bonds, with all the others held. Each is for r²SCAN+rVV10's own states, and needn't suit a method whose value is between others.", "warnings": "The optimiser's points go through the program's interface for dynamics, which can warn of a trajectory's energy whenever the search jumps to an unrelated structure. A real change of electronic state at a given structure shows against its single point, and is then listed as a doubt."}, "known_errors": ["This sort of step missed our check against measurements. Against 10 barriers from the gas to the dissociation of H₂, CH₄ and NH₃ on elemental metals, derived from experiments, r²SCAN+rVV10 was off by 0.34 eV on average (55% of their mean size), and too low in 9. Of 24 differences over 0.3 eV between those cases, r²SCAN+rVV10 had the right sign in 24, and was off by 0.26 eV (35%) on average. Most of the references are for a rigid face, where ours relaxes. That of H₂ on Ru is on the way in from the gas, where ours is a later saddle. No precursor was checked.", "In 97 random steps of this kind, searched with one potential, a second search with twice the tries found a path more than 0.1 eV lower, or one with no barrier, in 16, where barriers averaged 0.9 eV. Three slower ones hadn't ended, and neither search can find a mechanism that wasn't among its routes.", "On our structures, mostly of non-metals, VASP's single points repeated 133 of r²SCAN+rVV10's barriers to 0.008 eV on average (1% of their mean size), and 159 reaction energies to 0.012 eV (1%). A finer k-mesh moved such values by under 0.01 eV on average (under 1%), and by 0.17 eV at most.", "Energies are electronic ones, extrapolated to no smearing, with no zero-point, thermal or entropy terms and no spin–orbit coupling. They hold for this slab and coverage, and the slab's size wasn't varied for this case."], "doubts": ["Some of these results are doubtful; see the notes after them."], "reacting_bonds": {"site_and_mechanism": "with only the ligand brought to an Au atom bonded to nine Au", "bonds_to_break": ["Mo65–Cl69"], "pairs_that_the_search_drew_together": ["Cl69–Au64"]}, "outcome": "Two saddles were found on the path.", "values": [{"quantity": "barrier, for a later part of the step", "definition": "The energy of saddle 1 less that of the adsorbed complex. It's the path's largest rise from a minimum to a later saddle. The path itself starts 0.21 eV above the latter, and no barrier between those two was calculated.", "eV": {"r²SCAN+rVV10": 0.23, "rev-vdW-DF2": 0.39, "RPBE": 0.85}, "agreement": "The slab's 2 methods with dispersion span 0.16 eV, or 70% of r²SCAN+rVV10's value.", "zero_point_term_to_add_eV": {"r²SCAN+rVV10": -0.01}}, {"quantity": "saddle's energy from the gas, for a later part of the step", "definition": "The energy of saddle 1 less that of the reactants apart. It's negative where the saddle lies below the gas's level.", "eV": {"r²SCAN+rVV10": -0.42, "rev-vdW-DF2": -0.03, "RPBE": 1.29}, "agreement": "The slab's 2 methods with dispersion agree on the sign, and span 0.39 eV, or 93% of r²SCAN+rVV10's value. RPBE, without dispersion, has the opposite sign to r²SCAN+rVV10.", "zero_point_term_to_add_eV": {"r²SCAN+rVV10": -0.01}}, {"quantity": "reverse barrier, for a part of the step", "definition": "The energy of saddle 1 less that of the path's end. It's the largest such rise on the way back from the path's end.", "eV": {"r²SCAN+rVV10": 0.08, "rev-vdW-DF2": 0.06, "RPBE": 0.07}, "agreement": "The slab's 2 methods with dispersion span 0.02 eV.", "zero_point_term_to_add_eV": {"r²SCAN+rVV10": 0.0}}, {"quantity": "largest rise", "definition": "Each method's own largest rise from one state to a later one, between the reactants and the products, among the states that it calculated. In r²SCAN+rVV10 it's from the adsorbed complex to saddle 1.", "eV": {"r²SCAN+rVV10": 0.23, "rev-vdW-DF2": 0.39, "RPBE": 1.29}, "agreement": "The slab's 2 methods with dispersion span 0.16 eV, or 70% of r²SCAN+rVV10's value.", "zero_point_term_to_add_eV": {"r²SCAN+rVV10": -0.01}}, {"quantity": "adsorption energy", "definition": "The energy of the adsorbed complex less that of the reactants apart. It's negative where the gas binds, before it reacts. Only places near the reacting sites were searched.", "eV": {"r²SCAN+rVV10": -0.65, "rev-vdW-DF2": -0.42, "RPBE": 0.44}, "agreement": "The slab's 2 methods with dispersion agree on the sign, and span 0.23 eV, or 35% of r²SCAN+rVV10's value. RPBE, without dispersion, has the opposite sign to r²SCAN+rVV10.", "zero_point_term_to_add_eV": {"r²SCAN+rVV10": 0.0}}, {"quantity": "reaction energy", "definition": "The energy of the path's end less that of the reactants apart. It's negative where the step releases energy. The product is the minimum in which this path ends, and may not be the lowest.", "eV": {"r²SCAN+rVV10": -0.5, "rev-vdW-DF2": -0.09, "RPBE": 1.22}, "agreement": "The slab's 2 methods with dispersion agree on the sign, and span 0.41 eV, or 82% of r²SCAN+rVV10's value. RPBE, without dispersion, has the opposite sign to r²SCAN+rVV10.", "zero_point_term_to_add_eV": {"r²SCAN+rVV10": -0.01}}], "notes": ["A separate search over sites and conformers found no product of this equation alone that lies more than 0.05 eV below this path's.", "No rate is given, since the barrier or the vibrations that were calculated don't support one."], "states": {"about": "All of these are r²SCAN+rVV10's, unless a key names another method. An atom's number is its place in the cell, and a bonded neighbour is any atom within about 1.3 times the sum of the covalent radii, which at a saddle can be a mere contact. Energies count from the surface before the step, with any arriving gas far away. An imaginary wavenumber is from DFT's curvature along a direction that the optimiser's model gave, so its size is a lower limit. Where a molecule has no bound empty level, its LUMO is a state of its box. A d band's centre is taken from 10 eV below the Fermi level to 5 eV above. The dipole is the whole cell's, and is positive where its positive end is on top.", "in_order": [{"state": "the surface before the step", "is": "a minimum", "bonded_neighbours_Å": {"Au64": "9 Au at 2.90 to 2.92"}, "bader_charges_e": {"Au64": -0.03}, "work_function_eV": 5.26, "d_band_centres_from_the_fermi_level_eV": {"Au64": -3.67}, "dipole_e_Å": -0.01}, {"state": "the arriving gas", "is": "a molecule of MoO₂Cl₂", "lengths_Å": {"Mo65–Cl69": 2.25}, "bonded_neighbours_Å": {"Mo65": "O66 1.68, O67 1.68, Cl69 2.25, Cl68 2.25", "Cl69": "Mo65 2.25"}, "bader_charges_e": {"Mo65": 2.46, "Cl69": -0.48}, "homo_lumo_gap_eV": {"r²SCAN+rVV10": 4.18}}, {"state": "the adsorbed complex", "is": "a minimum off the path, the lowest that was found with the gas whole, which may lie at another site", "energy_eV": -0.65, "lengths_Å": {"Mo65–Cl69": 2.26, "O66–Au61": 2.62, "Cl68–Au49": 3.27}, "bonded_neighbours_Å": {"Au49": "9 Au at 2.90 to 2.92", "Au61": "9 Au at 2.90 to 2.92", "Mo65": "O67 1.67, O66 1.69, Cl68 2.25, Cl69 2.26", "O66": "Mo65 1.69", "Cl68": "Mo65 2.25", "Cl69": "Mo65 2.26"}, "bader_charges_e": {"Au49": -0.03, "Au61": 0.05, "Mo65": 2.43, "O66": -0.8, "Cl68": -0.48, "Cl69": -0.49, "sum over the atoms from the gas": -0.08}, "work_function_eV": 5.23, "dipole_e_Å": 0.02}, {"state": "the path's start", "is": "a minimum", "energy_eV": -0.44, "lengths_Å": {"Mo65–Cl69": 2.92, "Cl69–Au64": 2.59}, "other_bonds_since_the_reactants": "Au52–Mo65 and Au63–Cl69 formed"}, {"state": "saddle 1", "is": "a saddle", "energy_eV": -0.42, "lengths_Å": {"Mo65–Cl69": 3.58, "Cl69–Au64": 2.6}, "imaginary_wavenumber_per_cm": 26, "bonded_neighbours_Å": {"Au64": "Cl69 2.60, 8 Au at 2.81 to 3.07", "Mo65": "O66 1.68, O67 1.69, Cl68 2.27, Au52 2.64, Au49 3.23, Au53 3.25", "Cl69": "Au63 2.59, Au64 2.60"}, "bader_charges_e": {"Au64": 0.09, "Mo65": 2.25, "Cl69": -0.45, "sum over the atoms from the gas": -0.23}, "work_function_eV": 5.77, "dipole_e_Å": -0.33, "other_bonds_since_the_reactants": "Au49–Mo65, Au52–Mo65, Au53–Mo65 and Au63–Cl69 formed"}, {"state": "intermediate 1", "is": "a minimum", "energy_eV": -0.43, "lengths_Å": {"Mo65–Cl69": 4.07, "Cl69–Au64": 2.66}, "other_bonds_since_the_reactants": "Au49–Mo65, Au52–Mo65, Au53–Mo65, Au59–Cl69 and Au63–Cl69 formed"}, {"state": "saddle 2", "is": "a saddle", "energy_eV": -0.43, "lengths_Å": {"Mo65–Cl69": 4.87, "Cl69–Au64": 3.09}, "imaginary_wavenumber_per_cm": 28, "bonded_neighbours_Å": {"Au64": "9 Au at 2.85 to 3.06", "Mo65": "O67 1.69, O66 1.69, Cl68 2.26, Au49 2.73, Au53 2.96, Au52 2.99", "Cl69": "Au63 2.55, Au59 2.56"}, "bader_charges_e": {"Au64": 0.03, "Mo65": 2.22, "Cl69": -0.42, "sum over the atoms from the gas": -0.23}, "work_function_eV": 5.79, "dipole_e_Å": -0.34, "other_bonds_since_the_reactants": "Au49–Mo65, Au52–Mo65, Au53–Mo65, Au59–Cl69 and Au63–Cl69 formed"}, {"state": "the path's end", "is": "a minimum", "energy_eV": -0.5, "lengths_Å": {"Mo65–Cl69": 5.83, "Cl69–Au64": 3.88}, "bonded_neighbours_Å": {"Au64": "9 Au at 2.86 to 2.96", "Mo65": "O67 1.69, O66 1.69, Cl68 2.26, Au49 2.74, Au53 2.95, Au52 2.96", "Cl69": "Au63 2.62, Au58 2.62, Au59 2.62"}, "bader_charges_e": {"Au64": -0.02, "Mo65": 2.22, "Cl69": -0.41, "sum over the atoms from the gas": -0.23}, "work_function_eV": 5.74, "dipole_e_Å": -0.3, "other_bonds_since_the_reactants": "Au49–Mo65, Au52–Mo65, Au53–Mo65, Au58–Cl69, Au59–Cl69 and Au63–Cl69 formed"}]}, "structures": {"about": "Positions in Å of the reacting groups and the atoms that hold them, with the vacuum along +z. The slab is periodic in its plane, so two bonded atoms may be printed a cell apart. The minima and saddles are r²SCAN+rVV10's.", "the path's start": "Au49 -0.03 6.70 13.12; Au52 1.54 4.21 13.09; Au53 2.91 6.76 13.09; Au58 4.32 9.20 13.10; Au59 -2.99 1.64 13.04; Au63 0.01 1.57 13.11; Au64 -1.62 4.26 13.08; Mo65 1.49 4.99 15.61; O66 2.03 3.73 16.58; O67 2.74 6.14 15.61; Cl68 -0.26 6.17 16.46; Cl69 -0.69 3.08 15.19", "saddle 1": "Au49 -0.02 6.71 13.13; Au52 1.49 4.19 13.11; Au53 2.92 6.74 13.10; Au58 4.33 9.19 13.09; Au59 -3.01 1.62 13.06; Au63 0.04 1.57 13.12; Au64 -1.58 4.27 13.08; Mo65 1.47 5.17 15.55; O66 1.81 3.80 16.44; O67 2.77 6.23 15.75; Cl68 -0.40 6.19 16.34; Cl69 -1.12 2.74 15.12", "saddle 2": "Au49 -0.03 6.76 13.16; Au52 1.48 4.23 13.12; Au53 2.91 6.71 13.15; Au58 4.34 9.18 13.06; Au59 -3.03 1.71 13.11; Au63 0.11 1.68 13.11; Au64 -1.48 4.30 13.06; Mo65 1.21 6.04 15.48; O66 1.48 4.41 15.86; O67 2.53 6.95 16.00; Cl68 -0.63 6.74 16.59; Cl69 -1.45 1.98 15.11", "the path's end": "Au49 -0.05 6.73 13.15; Au52 1.48 4.23 13.15; Au53 2.88 6.66 13.15; Au58 4.35 9.05 13.09; Au59 -3.07 1.77 13.10; Au63 0.14 1.76 13.09; Au64 -1.47 4.24 13.07; Mo65 1.19 6.01 15.49; O66 1.30 4.39 15.95; O67 2.60 6.82 15.97; Cl68 -0.57 6.94 16.57; Cl69 -1.45 0.84 14.95"}, "notes_on_the_results": {"doubts": ["At the path's start Mo65–Cl69 parted already. No saddle was located for that, and one may lie higher."]}, "run_times": ["search for the step's paths with the learned potential PET-MAD and D3(BJ) (69 atoms): 3,006 s on 16 vCPUs (AMD EPYC).", "first guesses at the step's saddles with the learned potential PET-MAD and D3(BJ) (69 atoms): 222 s on 16 vCPUs (Intel Xeon).", "searches for saddles and their ends with a learned potential, and not DFT, 3 runs (69 atoms): 8 to 138 s each on one shared H100.", "turning groups about their bonds, with no energies: 2 s on 4 vCPUs (Intel Xeon).", "relaxations with a learned potential, and not DFT, 2 runs (69 atoms): 13 to 46 s each on one shared H100.", "checks of the proposed structures with the learned potential PET-MAD and D3(BJ), 2 runs (69 atoms): 21 to 141 s each on 8 vCPUs (AMD EPYC).", "r²SCAN+rVV10 relaxation in our DFT code, with the learned potential PET-MAD choosing the steps, 9 runs (64 to 69 atoms): 126 to 2,177 s each on 16 vCPUs (AMD EPYC, Intel Xeon).", "r²SCAN+rVV10 single point in our DFT code, with a search for lower electronic states, 5 runs (64 to 69 atoms): 1,111 to 2,298 s each on 16 vCPUs (AMD EPYC, Intel Xeon).", "r²SCAN+rVV10 relaxation of a molecule in our DFT code, with the learned potential PET-MAD choosing the steps (5 atoms): 17 s on 8 vCPUs (AMD EPYC).", "r²SCAN+rVV10 single point of a molecule in our DFT code, with a search for lower electronic states (5 atoms): 25 s on 8 vCPUs (AMD EPYC).", "r²SCAN+rVV10 search for saddles and their ends in our DFT code, with the learned potential PET-MAD choosing the steps (69 atoms): 17,860 s on 16 vCPUs (AMD EPYC).", "a run of our DFT code that needed more memory, 11 runs (69 atoms): 488 to 3,131 s each on 16 vCPUs (AMD EPYC, Intel Xeon).", "r²SCAN+rVV10 single point in our DFT code, with a search for lower electronic states, 9 runs (69 atoms): 699 to 1,395 s each on 32 vCPUs (AMD EPYC 9755, Intel Xeon).", "search for the lowest product with the learned potential PET-MAD and D3(BJ) (69 atoms): 467 s on 16 vCPUs (AMD EPYC).", "rev-vdW-DF2 single point of a molecule in our DFT code, with a search for lower electronic states (5 atoms): 18 s on 8 vCPUs (AMD EPYC).", "RPBE single point of a molecule in our DFT code, with a search for lower electronic states (5 atoms): 9 s on 8 vCPUs (AMD EPYC).", "rev-vdW-DF2 single point in our DFT code, with a search for lower electronic states (64 atoms): 566 s on 16 vCPUs (AMD EPYC).", "RPBE single point in our DFT code, with a search for lower electronic states (64 atoms): 372 s on 16 vCPUs (AMD EPYC).", "rev-vdW-DF2 single points on 4 structures in our DFT code, with a search for lower electronic states (69 atoms): 3,632 s on 32 vCPUs (AMD EPYC).", "RPBE single points on 4 structures in our DFT code, with a search for lower electronic states (69 atoms): 1,156 s on 32 vCPUs (AMD EPYC).", "r²SCAN+rVV10 force constants by finite differences in our DFT code, 5 runs (64 to 69 atoms): 402 to 8,270 s each on 16 vCPUs (AMD EPYC, Intel Xeon).", "r²SCAN+rVV10 force constants by finite differences in our DFT code (5 atoms): 70 s on 8 vCPUs (AMD EPYC)."]}